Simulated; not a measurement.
{"material": "P-6m2 MoP(0001) on Pm-3m VRh₃(111)", "family": "joints between two conductors", "design": {"substrate": "VRh3", "film": "MoP", "fit": 1}, "method": "One abrupt interface between two stoichiometric slabs in vacuum, at 0 K, with the film strained to the substrate. Indices are on the axes of each space group's standard setting. Each crystal was relaxed beforehand in r²SCAN+rVV10 in VASP. The learned potential PET-MAD ranked its faces and endings, and with D3 chose the arrangement, and but for magnetic metals and some other magnets set the film's thinning and inner displacements and each slab's far face, which DFT holds as they are. r²SCAN+rVV10 in our DFT code (PAW, 480 eV, dipole correction) relaxed up to 6 Å on each side of the interface, and the same atoms of each slab alone, for up to three pairs of endings. The values are those of the pair with the highest work of separation less the cost of its two cuts, which is the potential's less what the bare slabs gain in DFT.", "check_against_measurements": {"summary": "The works were compared with published values for 30 pairs. The 6 pairs of solid elements, whose values rest on estimated surface energies, were 0.27 J/m² off (root mean square), but the 24 of a metal on a carbide, nitride or boride, mostly measured as liquid drops and then raised by 28% (the median by which the solid metals' calculated surface energies exceed their liquids' measured surface tensions), were 1.3 J/m² too high on average, and their differences hardly beat predicting none (1.15 against 1.26 J/m²). The work functions of 41 faces, nearly all of elements, were 0.31 eV off, and 0.11 eV too low on average. Works between other compounds, and the distance, are unchecked. About a fifth of the library was added after this comparison: most of its magnets, ordered alloys and semimetals, every crystal of over 24 atoms, and those with Pr, Nd or a noble gas.", "properties": {"work of separation": {"bar": "missed, with an error in a change of 1.18 J/m², against a bar of 0.45 and 1.44 for predicting no change", "least_change_taken_as_resolved": "1.45 J/m²"}, "contact potential": {"bar": "missed, with an error in a change of 0.41 eV, against a bar of 0.30 and 0.82 for predicting no change", "least_change_taken_as_resolved": "0.45 eV"}}}, "warnings": ["Nothing tests how far the two crystals would react in time, or whether this interface could be grown. Other faces, endings or oxygen contents can give very different values."], "substrate": {"formula": "VRh3", "space_group": "Pm-3m", "lattice_lengths_A": [3.769, 3.769, 3.769], "face": "(111)", "cells_in_the_ending": 1, "outer_planes_before_relaxing": "VRh₃, VRh₃ at 2.2 Å", "on_the_relaxed_bare_face": "each element's outermost atom lies at a depth of 0.0 Å for Rh and 0.2 Å for V", "bare_work_function_eV": 5.16}, "film": {"formula": "MoP", "space_group": "P-6m2", "lattice_lengths_A": [3.229, 3.229, 3.18], "face": "(0001)", "cells_in_the_ending": 1, "outer_planes_before_relaxing": "Mo, P at 1.6 Å", "on_the_relaxed_bare_face": "each element's outermost atom lies at a depth of 0.0 Å for Mo and 1.5 Å for P", "note": "The lattice lengths are the unstrained crystal's, and the bare levels the strained film's.", "bare_work_function_eV": 4.3}, "fit": "3 cells of MoP(0001) on 1 of VRh₃(111), with [1-100] along [10-1], in 24.6 Å² and 48 atoms; the film is strained by −4.7% and −4.7% in the plane and +2.9% along its normal", "values": {"work_of_separation_J_per_m2": 5.39, "shortest_distance_across_A": 2.47, "contact_potential_eV": -0.86}, "standard_errors": {}, "definitions": {"work_of_separation_J_per_m2": "The energy to part the interface into two relaxed slabs, with the film still strained.", "shortest_distance_across_A": "The shortest distance between an atom of the substrate and one of the film.", "contact_potential_eV": "The film's work function less the substrate's, on the bare faces that join."}, "search": ["the learned potential PET-MAD, with D3's dispersion, relaxed 32 placings of 2 pairs of endings, and has a work of separation of 5.47 J/m² for this one", "VRh₃ ends, before relaxing and in one cell of its face, in VRh₃, VRh₃ at 2.2 Å", "MoP ends, before relaxing and in one cell of its face, in Mo, P at 1.6 Å"], "other_endings": ["in the same DFT with MoP ending in P, Mo at 1.6 Å, which ranks 1.03 J/m² behind: contact potential +1.23 eV and work of separation 4.31 J/m², with a bare work function of 6.39 eV for MoP and P–Rh nearest across (its joined cell's furthest atom, of V, moved 0.42 Å)"], "bonding": "shortest distance across 2.47 Å (Mo–Rh, the film's atom first); contacts within 1.17 times their covalent radii and 0.7 Å of both atoms' shortest: Mo–Rh 24.4 per nm² at 2.47–3.08 Å, Mo–V 8.1 per nm² at 2.53–3.19 Å", "structure": {"cell_A": [[5.331, 0.0, 0.0], [-2.665, 4.616, 0.0], [0.0, 0.0, 38.4]], "symbols": "V Rh Rh Rh V Rh Rh Rh V Rh Rh Rh V Rh Rh Rh V Rh Rh Rh V Rh Rh Rh P Mo P Mo P Mo P Mo P Mo P Mo P Mo P Mo P Mo P Mo P Mo P Mo", "substrate_atoms": 24, "positions_from_the_learned_potential_A": [[2.67, 1.54, 7.11], [-1.32, 3.83, 6.95], [0.0, 1.57, 6.95], [1.3, 3.84, 6.95], [-0.01, 3.08, 8.97], [4.0, 0.77, 9.11], [2.66, 3.09, 9.11], [1.32, 0.77, 9.11], [0.01, 0.0, 11.33], [1.33, 2.31, 11.27], [2.67, 0.0, 11.27], [3.99, 2.31, 11.27], [2.66, 1.54, 13.37], [-1.35, 3.83, 13.43], [0.02, 1.54, 13.44], [1.32, 3.87, 13.44], [0.07, 3.08, 15.65], [4.01, 0.83, 15.61], [2.62, 3.07, 15.59], [1.37, 0.71, 15.58], [5.25, 0.03, 17.67], [1.33, 2.23, 17.74], [2.76, 0.05, 17.84], [-1.33, 2.51, 17.76], [2.76, 3.11, 31.45], [0.99, 0.04, 29.77], [2.77, 3.12, 28.16], [0.99, 0.04, 26.51], [2.76, 3.12, 24.88], [0.98, 0.04, 23.25], [2.78, 3.11, 21.54], [1.05, 0.05, 19.97], [2.76, 0.04, 31.45], [3.65, 1.58, 29.77], [2.77, 0.04, 28.16], [3.65, 1.58, 26.51], [2.77, 0.04, 24.87], [3.66, 1.58, 23.25], [2.75, 0.04, 21.64], [3.65, 1.48, 20.01], [0.1, 1.57, 31.45], [0.99, 3.11, 29.77], [0.1, 1.58, 28.16], [0.99, 3.12, 26.51], [0.1, 1.58, 24.88], [0.99, 3.12, 23.25], [0.11, 1.58, 21.55], [0.97, 3.2, 20.0]], "relaxed_positions_A": [[2.67, 1.54, 7.11], [-1.32, 3.83, 6.95], [0.0, 1.57, 6.95], [1.3, 3.84, 6.95], [-0.01, 3.08, 8.97], [4.0, 0.77, 9.11], [2.66, 3.09, 9.11], [1.32, 0.77, 9.11], [0.01, 0.0, 11.33], [1.33, 2.31, 11.27], [2.67, 0.0, 11.27], [3.99, 2.31, 11.27], [2.67, 1.53, 13.39], [-1.33, 3.84, 13.44], [0.01, 1.54, 13.44], [1.33, 3.86, 13.44], [0.07, 3.08, 15.66], [4.0, 0.82, 15.61], [2.64, 3.09, 15.61], [1.35, 0.74, 15.61], [5.25, 0.02, 17.72], [1.37, 2.27, 17.77], [2.74, 0.05, 17.84], [-1.32, 2.49, 17.8], [2.72, 3.09, 31.51], [0.94, 0.01, 29.83], [2.72, 3.09, 28.22], [0.94, 0.02, 26.57], [2.72, 3.09, 24.93], [0.93, 0.01, 23.29], [2.72, 3.08, 21.56], [1.03, 0.01, 19.99], [2.72, 0.01, 31.51], [3.61, 1.55, 29.83], [2.72, 0.01, 28.22], [3.61, 1.55, 26.57], [2.72, 0.02, 24.93], [3.61, 1.56, 23.29], [2.71, 0.02, 21.67], [3.6, 1.46, 20.03], [0.05, 1.55, 31.51], [0.94, 3.09, 29.83], [0.05, 1.55, 28.22], [0.94, 3.09, 26.57], [0.06, 1.56, 24.92], [0.95, 3.09, 23.29], [0.06, 1.55, 21.58], [0.89, 3.17, 20.02]], "largest_force_eV_per_A": 0.011}, "run_times": ["structure search with the learned potential PET-MAD and D3 (48 atoms): 111 s on 16 vCPUs (AMD EPYC).", "r²SCAN+rVV10 relaxation of a slab in our DFT code, 5 runs (24 to 48 atoms): 43 to 175 s each on 16 vCPUs (AMD EPYC, Intel Xeon).", "r²SCAN+rVV10 single point of a slab in our DFT code, 5 runs (24 to 48 atoms): 22 to 143 s each on 16 vCPUs (AMD EPYC, Intel Xeon)."]}